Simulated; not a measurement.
{"formula": "FrAu3", "space_group": "C2/m", "property": "band gap", "method": {"name": "HSE06, without phonons or spin–orbit coupling", "program": "dft", "known_error": "In our tests HSE06 closed several narrow gaps, of up to 0.3 eV, and an optical one of 0.75 eV. A zero can also be false where the real crystal has a lower symmetry."}, "notes": ["The remaining notes are on the crystal's structure and ground state.", "Rough estimates, from structures that learned potentials relaxed, put some other structures of this formula higher, and DFT didn't calculate them.", "Nearly all the compounds of Fr from which the hull is built are copies of like elements' compounds, so a missing competing phase is likelier than usual."], "structure": {"cell": {"a": 8.192, "b": 4.838, "c": 7.067, "beta": 114.08}, "sites": [["Fr", "2a", 0, 0, 0], ["Au", "2d", 0, 0.5, 0.5], ["Au", "4i", 0.1762, 0, 0.5279]], "relaxed_in": "r²SCAN", "starting_structure": "a guess, made by putting other elements into another crystal's structure, with its cell estimated from like compounds, by learned potentials and a fit to DFT's volumes"}, "values": {"band_gap_eV": 0.0, "band_gap_with_spin_orbit_eV": null}, "ground_state": {"method": "r²SCAN", "program": "dft", "energy_above_hull_meV_per_atom": 0, "band_gap_eV": 0.0, "band_gap_with_spin_orbit_eV": 0.0, "magnetic_order": "none"}, "notes_on_the_results": {"notes": ["HSE06 with spin–orbit coupling wasn't run, since so plain a metal would have no gap with it either."]}, "run_times": {"this_property": ["HSE06 single point with band energies (4 atoms, 147 k-points, bands at 8 k-points): 19 s on 16 vCPUs (Intel Xeon)."]}}